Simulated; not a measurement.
{"formula": "TlAgTeCl6", "space_group": "P312", "property": "Bader charges", "method": {"name": "r²SCAN+rVV10, with Bader's analysis of the density", "program": "our DFT code", "known_error": "In our tests on over 100 crystals, our DFT code's and VASP's mean charges of an element differed by 0.01 e in the median, and by about 0.3 e at most, in perchlorates, where our DFT code's match a calculation with all the electrons."}, "notes": ["A Bader charge is not an oxidation state: in a salt it's usually smaller, and in an alloy it also counts how the atoms share the space.", "Our own script averages the atoms' charges, and gives any maximum of the density on a bond between two like atoms of a non-metal or metalloid to those atoms.", "The values leave out spin–orbit coupling.", "The remaining notes are on the crystal's structure and ground state.", "r²SCAN+rVV10 puts Cu's and Ag's filled d levels too high, so such a compound's gap is typically 1 to 2 eV too narrow, and can close.", "With spin–orbit coupling a gap in r²SCAN+rVV10 is usually too narrow, so it needn't be nearer the real one than the gap without."], "structure": {"cell": {"a": 6.925, "c": 6.565}, "sites": [["Tl", "1a", 0, 0, 0], ["Ag", "1d", "1/3", "2/3", 0.5], ["Te", "1f", "2/3", "1/3", 0.5], ["Cl", "6l", 0.3793, 0.0191, 0.7257]], "relaxed_in": "r²SCAN+rVV10", "starting_structure": "a calculated one from the Alexandria database"}, "values": {"mean_charges_e": {"Tl": 0.79, "Ag": 0.64, "Te": 1.84, "Cl": -0.54}, "mean_basin_volumes_Å3": {"Tl": 32.4, "Ag": 19.7, "Te": 17.4, "Cl": 32.5}}, "ground_state": {"method": "r²SCAN+rVV10", "program": "our DFT code", "energy_above_hull_meV_per_atom": 49, "magnetic_order": "none"}, "notes_on_the_results": {"notes": ["The basins leave out 3% of the cell, where the density is under 0.001 electrons per bohr³."]}, "run_times": {"this_property": ["Our DFT code, r²SCAN+rVV10 single point with Bader charges (9 atoms, 150 k-points): 45 s on 4 vCPUs (Intel Xeon)."]}}